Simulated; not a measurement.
{"formula": "PbCO3", "space_group": "Pnma", "property": "refractive index and optical absorption", "method": {"name": "r²SCAN by independent particles, moved to HSE06's gap, without excitons, local fields, phonons or spin–orbit coupling", "program": "dft", "known_error": "In our tests on 54 crystals with direct gaps over 1.2 eV, it missed the refractive index measured below the gap by 3% on average, while Abbe numbers were about a quarter too high, and absorption near the edge was often only half the measured."}, "notes": ["Local fields, which are strong in a molecule or a molecular ion, would lower the index most along its bonds, and can halve the birefringence, though they hardly changed a carbonate's. If p, d or f levels of Pb form a band edge, spin–orbit coupling mixes them, which can brighten a weak or forbidden transition, though not one that parity forbids, and can shrink the spread between polarisations.", "The onsets share the error of HSE06's gap. In our tests on 56 compounds of Tl, Pb or Bi, HSE06 without spin–orbit coupling missed the measured gap by 0.5 eV on average, and was usually too wide.", "The remaining notes are on the crystal's structure and ground state.", "The gap in r²SCAN is typically 20 to 30% too narrow, by our tests.", "With spin–orbit coupling a gap in r²SCAN is usually too narrow, so it needn't be nearer the real one than the gap without."], "caution": "Some of these results are doubtful; see the notes after them.", "values": {"refractive_index_at_long_wavelengths": 1.96, "electronic_permittivity": 3.86, "refractive_index_at_589_nm": 2.01, "refractive_index_at_589_nm_by_polarisation": {"along a": 1.84, "along b": 2.09, "along c": 2.09}, "birefringence_at_long_wavelengths": 0.234, "birefringence_at_589_nm": 0.257, "abbe_number": 31, "onset_of_direct_absorption_at_1_per_μm_eV": 5.2, "onset_above_band_gap_eV": 0.57, "onset_of_direct_absorption_at_10_per_μm_eV": 5.71, "direct_absorption_at_589_nm_per_μm": 0, "efficiency_of_an_ideal_solar_cell_0.5_μm_thick_by_direct_absorption_percent": 0.0}, "measured": ["Measured: refractive index 1.98 (cerussite, at 589 nm, mean over polarisations).", "Measured: refractive index 2.08 (cerussite, at 589 nm).", "Measured: refractive index 2.074 (along c, visible-light principal index beta).", "Measured: refractive index 1.98 (aragonite type, average over the principal directions).", "Measured: refractive index 1.986 (cerussite, single crystal, at 589 nm, mean of the principal indices).", "Measured: refractive index 2.08 (cerussite, at 589 nm, single listed value).", "Measured: size of the birefringence 0.274 (cerussite, single crystal, at 589 nm).", "Measured: size of the birefringence 0.274 (cerussite, single crystal, natural gem mineral)."], "structure": {"cell": {"a": 6.094, "b": 5.189, "c": 8.529}, "sites": [["Pb", "4c", 0.2459, 0.25, 0.0831], ["C", "4c", 0.0886, 0.25, 0.7397], ["O", "4c", 0.097, 0.25, 0.5888], ["O", "8d", 0.0906, 0.0351, 0.8155]], "relaxed_in": "r²SCAN", "starting_structure": "a calculated one from the Materials Project"}, "ground_state": {"method": "r²SCAN", "program": "dft", "energy_above_hull_meV_per_atom": 0, "magnetic_order": "none"}, "notes_on_the_results": {"notes": ["Every transition is moved up by 0.82 eV, which makes the least direct gap 4.71 eV, as in HSE06. The band gap in HSE06 is 4.63 eV, and without phonons nothing is absorbed between the two.", "The transition across r²SCAN's least direct gap, at Γ, is forbidden or nearly so: its Kane energy 2|p|²/m is under 0.01 eV. The first transition at that point whose mean Kane energy is 1 eV or more lies 0.80 eV higher.", "Direct absorption that is under 1 per μm, but can still matter in a thick piece, begins at the least direct gap of 4.71 eV.", "Some polarisation reaches 1 per μm at 5.09 eV, and at 5.87 eV all of them do, a spread of 0.78 eV. By axis, it is first reached at 5.87 eV along a, 5.12 eV along b and 5.09 eV along c.", "Up to 12 eV, the mean ε₂, smoothed, has peaks of 6.9 at 6.3 eV, 6.1 at 7.2 eV and 7.4 at 8.3 eV.", "Spin–orbit coupling, which is left out, narrows the least direct gap by 0.27 eV, and may move the onsets by as much.", "The remaining notes are on the crystal's structure and ground state.", "The crystal's relaxation began in space group P2_1/c with 20 atoms in the primitive cell, and ended within 0.03 Å of the higher symmetry of space group Pnma."]}, "run_times": {"this_property": ["HSE06 single point with band energies (20 atoms, 24 k-points, bands at 5 k-points): 18 s on 16 vCPUs (AMD EPYC).", "r²SCAN single point with independent-particle optics, 2 runs (20 atoms, 72 k-points): 19 s (1 k-point for the optics, 35 empty bands) and 5.9 min (59 empty bands) on 4 vCPUs (AMD EPYC).", "Together these used 30 vCPU-minutes."]}}